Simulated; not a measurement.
{"formula": "HgAl2O4", "space_group": "I-4", "property": "effective masses", "method": {"name": "r²SCAN without spin–orbit coupling or phonons, as the bare bands' conductivity masses, averaged over each edge's carriers at 300 K", "program": "The DFT code and BoltzTraP2 26.3.1", "known_error": "We have no test on bands as narrow as its holes', whose masses depend strongly on the functional, and whose real carriers often hop as small polarons, while in our tests the electrons' masses of 12 semiconductors were 8% off HSE06's."}, "notes": ["A carrier's mass is the harmonic mean over directions.", "The distance to the next band is the least at one k-point, among the states within 0.1 eV of the edge.", "Spin–orbit coupling on its heavy atoms can change the masses markedly.", "Coordinates of k are in the reciprocal axes of the conventional cell.", "The remaining notes are on the crystal's structure and ground state.", "The gap in r²SCAN is typically 20 to 30% too narrow, by our tests."], "structure": {"cell": {"a": 4.871, "c": 8.087}, "sites": [["Hg", "2a", 0, 0, 0], ["Al", "2b", 0, 0, 0.5], ["Al", "2c", 0, 0.5, 0.25], ["O", "8g", 0.1566, 0.2543, 0.3771]], "relaxed_in": "r²SCAN", "starting_structure": "a calculated one from the Open Quantum Materials Database"}, "values": {"electron_mass_mₑ": 0.4, "electron_masses_by_direction_mₑ": {"in the ab plane": 0.38, "along c": 0.43}, "electron_density_of_states_mass_mₑ": 0.39, "effective_density_of_conduction_states_at_300_K_per_cm3": 6.1e+18, "conduction_bottom_at": "Γ", "distance_to_the_next_conduction_band_eV": "over 5", "hole_mass_mₑ": 3.6, "hole_masses_by_direction_mₑ": {"in the ab plane": 2.7, "along c": 9.4}, "hole_density_of_states_mass_mₑ": 12, "effective_density_of_valence_states_at_300_K_per_cm3": 1e+21, "valence_top_at": "zone-boundary point k = (0.5, 0, 0.5)", "distance_to_the_next_valence_band_eV": 0.33}, "ground_state": {"method": "r²SCAN", "program": "dft", "energy_above_hull_meV_per_atom": 101, "magnetic_order": "none"}, "notes_on_the_results": {"notes": ["Electrons, whose edge lies at Γ: 0.38 mₑ in the ab plane and 0.43 along c, with a harmonic mean of 0.40. Their density-of-states mass, with all bands and valleys, is 0.39 mₑ. At the edge's own wavevector, the next band lies 5.25 eV higher. Among the states within 0.1 eV of the edge, that vertical distance falls to about 5.14 eV."]}, "run_times": {"this_property": ["r²SCAN single point with band energies, 6 runs (7 atoms, 5×5×5 k-mesh): from 8 s (bands at 24 k-points) to 23 s (bands at 296 k-points) on 4 vCPUs (Intel Xeon), summing to 1.8 min.", "BoltzTraP2, band interpolation and Boltzmann transport (7 atoms, 3 bands, 515 irreducible k-points): 48 s on 4 vCPUs (AMD EPYC).", "Together these used 10 vCPU-minutes."]}}